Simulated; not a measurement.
{"formula": "Sr3Au2P4", "space_group": "C2/m", "property": "Bader charges", "method": {"name": "r²SCAN, with Bader's analysis of the density", "program": "our DFT code", "known_error": "In our tests on over 100 crystals, our DFT code's and VASP's mean charges of an element differed by 0.01 e in the median, and by about 0.3 e at most, in perchlorates, where our DFT code's match a calculation with all the electrons."}, "notes": ["A Bader charge is not an oxidation state: in a salt it's usually smaller, and in an alloy it also counts how the atoms share the space.", "Our own script averages the atoms' charges, and gives any maximum of the density on a bond between two like atoms of a non-metal or metalloid to those atoms.", "Electrons between the atoms, as in an electride, count as an atom's unless the density has a maximum there.", "The values leave out spin–orbit coupling."], "structure": {"cell": {"a": 11.207, "b": 4.429, "c": 8.255, "beta": 96.87}, "sites": [["Sr", "2a", 0, 0, 0], ["Sr", "4i", 0.3342, 0, 0.3277], ["Au", "4i", 0.388, 0, 0.7237], ["P", "4i", 0.0597, 0, 0.3944], ["P", "4i", 0.2749, 0, 0.9596]], "relaxed_in": "r²SCAN", "starting_structure": "a calculated one from the Alexandria database"}, "values": {"mean_charges_e": {"Sr": 1.43, "Au": -0.66, "P": -0.74}, "mean_basin_volumes_Å3": {"Sr": 18.5, "Au": 26.4, "P": 23.8}}, "ground_state": {"method": "r²SCAN", "program": "our DFT code", "energy_above_hull_meV_per_atom": 111, "magnetic_order": "none"}, "run_times": {"this_property": ["Our DFT code, r²SCAN single point with Bader charges (9 atoms, 450 k-points): 16 s on 16 vCPUs (Intel Xeon)."]}}